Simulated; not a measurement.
{"formula": "Li3Rh2PaS6", "space_group": "C2/m", "property": "band gap", "method": {"name": "HSE06, without phonons or spin–orbit coupling", "program": "dft", "known_error": "In our tests HSE06 and r²SCAN disagreed on which magnets are half-metals, as on Co₂MnSi and Co₂FeSi, and we have no test of one spin's gap against measurement."}, "notes": ["HSE06 exaggerates a metal's splitting of the spins, and can make a half-metal of one that really has no such gap, or no moments.", "The calculation keeps the crystal's symmetry, so it could miss a gap that needs orbitals or charges to order, or atoms to pair.", "Spin–orbit coupling, which is left out, can open a gap in a partly filled 4d or 5d shell.", "An atomic sphere holds only a third to three quarters of a 4d or 5d ion's spin.", "The remaining notes are on the crystal's structure and ground state.", "Few compounds of Pa have been made, so a missing competing phase is likelier than usual.", "A partly filled 5f shell has several states in r²SCAN, and a calculation can end in one that is up to 0.1 eV per atom above the lowest, with another gap and another ranking of the magnetic orders.", "r²SCAN puts the filled 5f levels of protactinium too high and the empty ones too low, which can close a gap, and then makes its magnetic order unreliable.", "The magnetic orders were compared without spin–orbit coupling, which is strong on Rh, and can change which is lowest.", "r²SCAN can give a metal moments that are too large, or that the real one lacks, and can choose the wrong order."], "caution": "The crystal's structure or ground state is in some doubt; see the notes after the results.", "structure": {"cell": {"a": 6.173, "b": 10.68, "c": 6.558, "beta": 108.14}, "sites": [["Li", "2a", 0, 0, 0], ["Li", "4g", 0, 0.3319, 0], ["Rh", "4h", 0, 0.1665, 0.5], ["Pa", "2d", 0, 0.5, 0.5], ["S", "4i", 0.219, 0, 0.7368], ["S", "8j", 0.2418, 0.1801, 0.2654]], "relaxed_in": "r²SCAN", "starting_structure": "a calculated one from the Alexandria database"}, "values": {"band_gap_eV": 0.0, "gap_of_one_spin_eV": 2.49, "sizes_of_the_largest_moments_within_atomic_spheres_μB": {"Rh": 0.59, "Pa": 0.4}}, "ground_state": {"method": "r²SCAN", "program": "dft", "energy_above_hull_meV_per_atom": 68, "band_gap_eV": 0.0, "band_gap_with_spin_orbit_eV": 0.0, "magnetic_order": "ferromagnetic", "kind_of_order_is_decided_in_this_method": false}, "notes_on_the_results": {"notes": ["The valence and conduction bands overlap, by at least 0.47 eV.", "It is a half-metal in HSE06: the minority spin has a gap of 2.49 eV, with the Fermi level about 1.9 eV above the gap's lower edge.", "In r²SCAN it is a half-metal too.", "The remaining notes are on the crystal's structure and ground state.", "The ground state's moments on protactinium are the spins alone, without the orbital moments that spin–orbit coupling brings. The real moments on protactinium, and their order, may be quite different, or they may vanish.", "The magnetic order is undecided, since the lowest states are too close to rank with confidence."]}, "run_times": {"this_property": ["HSE06 single point with band energies, 4 runs (12 atoms, 84 k-points, bands at 13 k-points, spin-polarised): 7.9 to 16 min each on 16 vCPUs (Intel Xeon), summing to 42 min.", "PBEsol+U single point, 8 runs (12 atoms, 18 k-points, spin-polarised): 4 to 42 s each on 4 vCPUs (AMD EPYC), summing to 2.0 min.", "PBEsol+U search for the lowest filling of the orbitals (12 atoms, 18 k-points, spin-polarised, light settings): 31 s on 4 vCPUs (AMD EPYC).", "Together these used 11 vCPU-hours."]}}